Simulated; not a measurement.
{"series": "The size of Mo on a site of Co in metals", "what_changes": "the host", "about": "These values are gathered from the members' own records, and the series may have further members that aren't given here. A pair of members is compared in the methods that have both. The methods disagree on it if two put it in opposite orders, each by more than any stated margin, and it's otherwise too close to tell if one is within that margin. Signs are counted likewise. A percentage is null where the mean size is within the margin. Agreement between methods doesn't show that they're right.", "quantities": [{"quantity": "the relaxation volume, in Å³", "methods_and_checks": ["Plane-wave PAW DFT, from supercells' stresses, with each method on its own lattice. On about 4×4×4 k-points the main method (PBEsol, or RPBE in Fe, Co and Ni) missed 63 measured volumes of solutes and vacancies in elemental metals by just over 25% of their mean size on average, with every clear sign right, which narrowly fails a mark that was set beforehand. It was worst in iron and for both vacancies that were checked, whose contractions came out about twice the measured ones. No compound was checked. The series' departures from straight lines depend on the k-mesh, and are unsure."], "members": [{"member": "B20 CoSi", "PBEsol": 9.8, "r²SCAN": 11.1, "RPBE": 10.3}, {"member": "fluorite-type CoSi2", "PBEsol": 9.7, "r²SCAN": 10.0, "RPBE": 10.2}], "agreement": {"margin": 0.7, "all methods": {"on_each_member's_sign": {"agree": 2, "disagree": 0}, "on_each_pair's_order": {"agree": 0, "disagree": 0, "too_close_to_tell": 1}}, "r²SCAN against PBEsol": {"on_each_member's_sign": {"agree": 2, "disagree": 0}, "on_each_pair's_order": {"agree": 0, "disagree": 0, "too_close_to_tell": 1}, "mean_difference": 0.8, "mean_absolute_difference_as_percent_of_the_mean_size": 8.2, "mean_absolute_difference_in_changes_between_members_as_percent_of_their_mean_size": null}, "RPBE against PBEsol": {"on_each_member's_sign": {"agree": 2, "disagree": 0}, "on_each_pair's_order": {"agree": 0, "disagree": 0, "too_close_to_tell": 1}, "mean_difference": 0.5, "mean_absolute_difference_as_percent_of_the_mean_size": 5.1, "mean_absolute_difference_in_changes_between_members_as_percent_of_their_mean_size": null}}}]}